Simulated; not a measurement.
{"material": "Fm-3m Ir(111) on Pm-3m RuAl(111)", "family": "joints between two conductors", "design": {"substrate": "RuAl", "film": "Ir", "fit": 1}, "method": "One abrupt interface between two stoichiometric slabs in vacuum, at 0 K, with the film strained to the substrate. Indices are on the axes of each space group's standard setting. Each crystal was relaxed beforehand in r²SCAN+rVV10 in VASP. The learned potential PET-MAD ranked its faces and endings, and with D3 chose the arrangement, and but for magnetic metals and some other magnets set the film's thinning and inner displacements and each slab's far face, which DFT holds as they are. r²SCAN+rVV10 in our DFT code (PAW, 480 eV, dipole correction) relaxed up to 6 Å on each side of the interface, and the same atoms of each slab alone, for up to three pairs of endings. The values are those of the pair with the highest work of separation less the cost of its two cuts, which is the potential's less what the bare slabs gain in DFT.", "check_against_measurements": {"summary": "The works were compared with published values for 30 pairs. The 6 pairs of solid elements, whose values rest on estimated surface energies, were 0.27 J/m² off (root mean square), but the 24 of a metal on a carbide, nitride or boride, mostly measured as liquid drops and then raised by 28% (the median by which the solid metals' calculated surface energies exceed their liquids' measured surface tensions), were 1.3 J/m² too high on average, and their differences hardly beat predicting none (1.15 against 1.26 J/m²). The work functions of 41 faces, nearly all of elements, were 0.31 eV off, and 0.11 eV too low on average. Works between other compounds, and the distance, are unchecked. About a fifth of the library was added after this comparison: most of its magnets, ordered alloys and semimetals, every crystal of over 24 atoms, and those with Pr, Nd or a noble gas.", "properties": {"work of separation": {"bar": "missed, with an error in a change of 1.18 J/m², against a bar of 0.45 and 1.44 for predicting no change", "least_change_taken_as_resolved": "1.45 J/m²"}, "contact potential": {"bar": "missed, with an error in a change of 0.41 eV, against a bar of 0.30 and 0.82 for predicting no change", "least_change_taken_as_resolved": "0.45 eV"}}}, "warnings": ["Nothing tests how far the two crystals would react in time, or whether this interface could be grown. Other faces, endings or oxygen contents can give very different values."], "substrate": {"formula": "RuAl", "space_group": "Pm-3m", "lattice_lengths_A": [2.979, 2.979, 2.979], "face": "(111)", "cells_in_the_ending": 1, "outer_planes_before_relaxing": "Al, Ru at 0.9 Å, Al at 1.7 Å, Ru at 2.6 Å", "on_the_relaxed_bare_face": "each element's outermost atom lies at a depth of 0.0 Å for Al and 0.7 Å for Ru", "bare_work_function_eV": 4.65}, "film": {"formula": "Ir", "space_group": "Fm-3m", "lattice_lengths_A": [3.833, 3.833, 3.833], "face": "(111)", "cells_in_the_ending": 1, "outer_planes_before_relaxing": "Ir, Ir at 2.2 Å", "note": "The lattice lengths are the unstrained crystal's, and the bare levels the strained film's.", "bare_work_function_eV": 5.58}, "fit": "7 cells of Ir(111) on 3 of RuAl(111), with [12-3] along [1-21], in 46.1 Å² and 84 atoms; the film is strained by +1.8% and +1.8% in the plane and −0.7% along its normal", "values": {"work_of_separation_J_per_m2": 4.91, "shortest_distance_across_A": 2.37, "contact_potential_eV": 0.93}, "standard_errors": {"work_of_separation_J_per_m2": 0.08, "contact_potential_eV": 0.03, "shortest_distance_across_A": 0.06}, "definitions": {"work_of_separation_J_per_m2": "The energy to part the interface into two relaxed slabs, with the film still strained.", "shortest_distance_across_A": "The shortest distance between an atom of the substrate and one of the film.", "contact_potential_eV": "The film's work function less the substrate's, on the bare faces that join.", "standard_errors": "Rough allowances for tied endings, a field in a slab, charge in r²SCAN's bands or a semimetal's gap on the k-mesh. They aren't statistical, and leave out the method's own error."}, "search": ["the learned potential PET-MAD, with D3's dispersion, relaxed 32 placings of 2 pairs of endings, and has a work of separation of 4.83 J/m² for this one", "RuAl ends, before relaxing and in one cell of its face, in Al, Ru at 0.9 Å, Al at 1.7 Å, Ru at 2.6 Å"], "other_endings": ["in the same DFT with RuAl ending in Ru, Al at 0.9 Å, Ru at 1.7 Å, Al at 2.6 Å, which ranks 0.15 J/m² behind: contact potential +0.87 eV and work of separation 4.75 J/m², with a bare work function of 4.71 eV for RuAl and Ir–Ru nearest across (its joined cell's furthest atom, of Ru, moved 0.45 Å)", "another pair of endings ties with the first, in this ranking or in the potential's alone, so its values could have come first"], "bonding": "shortest distance across 2.37 Å (Ir–Al, the film's atom first); contacts within 1.17 times their covalent radii and 0.7 Å of both atoms' shortest: Ir–Al 28.2 per nm² at 2.37–2.97 Å, Ir–Ru 19.5 per nm² at 2.69–2.98 Å", "structure": {"cell_A": [[0.0, 7.296, 0.0], [-6.319, -3.648, 0.0], [0.0, 0.0, 38.4]], "symbols": "Ru Al Ru Al Ru Al Ru Al Ru Al Ru Al Ru Al Ru Al Ru Al Ru Al Ru Al Ru Al Ru Al Ru Al Ru Al Ru Al Ru Al Ru Al Ru Al Ru Al Ru Al Ir Ir Ir Ir Ir Ir Ir Ir Ir Ir Ir Ir Ir Ir Ir Ir Ir Ir Ir Ir Ir Ir Ir Ir Ir Ir Ir Ir Ir Ir Ir Ir Ir Ir Ir Ir Ir Ir Ir Ir Ir Ir", "substrate_atoms": 42, "positions_from_the_learned_potential_A": [[-4.21, 2.43, 7.37], [-2.11, 1.21, 8.07], [-0.0, 7.29, 8.84], [-4.21, 2.43, 9.8], [-2.1, 1.22, 10.64], [-0.0, 7.3, 11.46], [-4.21, 2.43, 12.33], [-2.11, 1.22, 13.2], [-6.32, -3.65, 14.02], [-4.21, 2.45, 14.93], [-2.14, 1.21, 15.77], [-6.32, -3.65, 16.53], [-4.27, 2.59, 17.63], [-2.38, 1.15, 18.18], [-0.0, 2.43, 7.37], [-4.21, 4.86, 8.07], [-2.11, 3.65, 8.84], [-6.32, -1.22, 9.8], [-4.21, 4.86, 10.64], [-2.11, 3.65, 11.46], [-0.0, 2.43, 12.33], [-4.21, 4.86, 13.2], [-2.1, 3.65, 14.05], [-0.01, 2.42, 14.93], [-4.2, -2.4, 15.76], [-2.11, 3.65, 16.66], [-0.1, 2.3, 17.63], [-4.13, -2.15, 18.18], [-2.11, 6.08, 7.37], [-0.0, 4.86, 8.07], [-4.21, -0.0, 8.84], [-2.11, 6.08, 9.8], [-6.32, 1.22, 10.64], [-4.21, -0.0, 11.46], [-2.11, 6.08, 12.33], [-0.0, 4.86, 13.2], [-4.21, 0.0, 14.01], [-2.09, 6.08, 14.93], [-6.3, 1.2, 15.76], [-4.21, 0.0, 16.52], [-1.94, 6.06, 17.63], [-6.12, 1.01, 18.18], [-2.4, 2.08, 31.03], [-0.9, 2.61, 28.89], [-2.1, 3.65, 26.71], [-2.4, 2.09, 24.49], [-0.91, 2.63, 22.3], [-2.1, 3.65, 19.39], [-4.2, 0.0, 31.03], [-2.7, 0.52, 28.89], [-3.91, 1.57, 26.71], [-4.21, 0.0, 24.48], [-2.7, 0.56, 22.3], [-3.94, 1.57, 20.13], [-1.5, -0.52, 31.03], [-6.31, 3.65, 28.89], [-1.2, 1.04, 26.71], [-1.51, -0.52, 24.5], [-6.31, 3.65, 22.39], [-1.09, 1.09, 20.17], [-6.01, -2.08, 31.03], [-4.51, -1.56, 28.89], [-5.71, -0.52, 26.71], [-6.01, -2.07, 24.5], [-4.48, -1.58, 22.3], [-5.7, -0.55, 20.13], [-3.3, 4.69, 31.03], [-1.8, 5.21, 28.89], [-3.0, -1.04, 26.71], [-3.3, 4.69, 24.49], [-1.81, 5.19, 22.29], [-2.98, -1.02, 20.13], [-0.59, 4.17, 31.03], [-5.41, 1.04, 28.89], [-0.3, 5.74, 26.71], [-0.6, 4.17, 24.49], [-5.44, 1.03, 22.3], [-0.39, 5.81, 20.17], [-5.11, 2.61, 31.03], [-3.6, 3.13, 28.89], [-4.81, 4.17, 26.71], [-5.1, 2.6, 24.5], [-3.58, 3.13, 22.3], [-4.82, 4.05, 20.17]], "relaxed_positions_A": [[-4.21, 2.43, 7.37], [-2.11, 1.21, 8.07], [-0.0, 7.29, 8.84], [-4.21, 2.43, 9.8], [-2.1, 1.22, 10.64], [0.0, 7.3, 11.46], [-4.21, 2.43, 12.33], [-2.1, 1.22, 13.22], [-6.32, -3.65, 14.04], [-4.21, 2.44, 14.95], [-2.12, 1.2, 15.78], [-6.32, -3.65, 16.56], [-4.23, 2.6, 17.67], [-2.38, 1.1, 18.18], [-0.0, 2.43, 7.37], [-4.21, 4.86, 8.07], [-2.11, 3.65, 8.84], [-6.32, -1.22, 9.8], [-4.21, 4.86, 10.64], [-2.11, 3.65, 11.46], [0.0, 2.43, 12.33], [-4.21, 4.86, 13.22], [-2.1, 3.64, 14.07], [-0.01, 2.42, 14.95], [-4.21, -2.41, 15.78], [-2.1, 3.65, 16.66], [-0.14, 2.32, 17.67], [-4.16, -2.14, 18.18], [-2.11, 6.08, 7.37], [-0.0, 4.86, 8.07], [-4.21, -0.0, 8.84], [-2.11, 6.08, 9.8], [-6.32, 1.22, 10.64], [-4.21, -0.0, 11.46], [-2.11, 6.08, 12.33], [-0.01, 4.86, 13.22], [-4.21, -0.0, 14.01], [-2.09, 6.07, 14.95], [-6.3, 1.2, 15.78], [-4.21, -0.0, 16.5], [-1.94, 6.01, 17.67], [-6.08, 1.02, 18.18], [-2.4, 2.08, 31.03], [-0.9, 2.61, 28.89], [-2.1, 3.65, 26.71], [-2.4, 2.09, 24.5], [-0.9, 2.63, 22.3], [-2.1, 3.65, 19.48], [-4.21, -0.0, 31.03], [-2.7, 0.52, 28.89], [-3.91, 1.56, 26.71], [-4.21, 0.0, 24.5], [-2.71, 0.54, 22.31], [-3.93, 1.57, 20.14], [-1.5, -0.52, 31.03], [-6.31, 3.65, 28.89], [-1.2, 1.04, 26.71], [-1.51, -0.53, 24.51], [-6.31, 3.65, 22.38], [-1.1, 1.08, 20.17], [-6.01, -2.09, 31.03], [-4.51, -1.56, 28.89], [-5.71, -0.52, 26.71], [-6.02, -2.07, 24.51], [-4.49, -1.57, 22.31], [-5.71, -0.54, 20.14], [-3.3, 4.69, 31.03], [-1.8, 5.21, 28.89], [-3.01, -1.04, 26.71], [-3.3, 4.69, 24.5], [-1.82, 5.2, 22.3], [-2.99, -1.03, 20.14], [-0.6, 4.17, 31.03], [-5.41, 1.04, 28.89], [-0.3, 5.73, 26.71], [-0.6, 4.17, 24.5], [-5.43, 1.03, 22.31], [-0.39, 5.8, 20.17], [-5.11, 2.61, 31.03], [-3.61, 3.13, 28.89], [-4.81, 4.17, 26.71], [-5.1, 2.61, 24.51], [-3.59, 3.12, 22.3], [-4.83, 4.06, 20.17]], "largest_force_eV_per_A": 0.018}, "run_times": ["structure search with the learned potential PET-MAD and D3 (84 atoms): 107 s on 16 vCPUs (AMD EPYC).", "r²SCAN+rVV10 relaxation of a slab in our DFT code, 5 runs (42 to 84 atoms): 68 to 496 s each on 16 vCPUs (AMD EPYC, Intel Xeon).", "r²SCAN+rVV10 single point of a slab in our DFT code, 5 runs (42 to 84 atoms): 53 to 434 s each on 16 vCPUs (AMD EPYC, Intel Xeon)."]}